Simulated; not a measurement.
{"step": "Al(CH3CH(CH2)CH3)F* → Al(CH3CH(CH2)CH3)* + F*", "abbreviations": {"CH3CH(CH2)CH3": "isobutyl, C4H9"}, "face": "Al₃Ta(110)", "about": "Part of a network of reactions for the thermal atomic layer deposition of Al3Ta on itself. The slab was cut from the crystal at rev-vdW-DF2's lattice (a = 3.846, c = 8.550 Å), and is 8.1 Å thick, with its lowest 57% of atoms held and Al outermost. In rev-vdW-DF2 it had the lowest surface energy of 23 endings of 9 low-index faces that aren't polar, each in its smallest cell, at chemical potentials midway between those of the film's equilibria with its two neighbouring solids. In rev-vdW-DF2's tests of this slab with Cl, CO and an adatom, a finer k-mesh than the energies' moved an energy of adsorption by up to 0.01 eV (0.7%), a wider cell (where the site was the same) by 0.01 eV (0.6%), and more held layers by 0.04 eV (2.3%), where the percentages are of those energies' mean size.", "method": "Plane-wave PAW DFT in our DFT code. rev-vdW-DF2 made the structures and vibrations, from starts that learned potentials proposed, and r²SCAN+rVV10, optB88-vdW and RPBE are single points on those structures. optB88-vdW is close kin to rev-vdW-DF2, so their agreement shows little, and RPBE has no dispersion, so it binds large fragments too weakly. A star marks what is adsorbed. Each fragment is alone in its cell on a clean face, where a film that grows is crowded and rough. Energies are electronic, with no zero-point energy unless they say so. The slab is Al66Ta18, with its lowest 48 atoms held, in a cell of 1.40 nm² by 27.5 Å, with a dipole correction. Its k-mesh is 2×2 shifted for structures and 3×3 for energies, which are extrapolated from a Gaussian smearing of 0.2 eV. Each energy had a search for lower electronic states. rev-vdW-DF2's also tested for a magnet, and the other methods have spin only where it found one. Wavenumbers are with the slab held still, so by the reduced mass the stretch of a bond to one of its atoms is too low, by up to about half where that atom is much the lighter. Reactants and products are each at their lowest found, and apart, from runs that aren't among those timed here. Atoms count as bonded within 1.22 times the sum of their covalent radii plus 0.1 Å, and hollows of different stacking aren't told apart.", "search": "The learned potential PET-MAD began 18 scans and 40 guesses with the bonds half made, and refined the lowest, which it also tried at 24 other places. Another learned potential climbed from 32 copies of the lowest tops. DFT tried 4 of the lowest paths, and a lower one may exist. Moves between sites and conformers are taken to be faster than the step. One calculator jumped between all these structures, which is the likely cause of any warning on its trajectory's energy.", "known_errors": ["Against 15 barriers of small molecules on Ru, Rh, Ir and NiAl, derived from measurements (three are those of functionals that match molecular beams, one of them RPBE), the mean absolute error was 0.41 eV (46% of the mean size) in rev-vdW-DF2, 0.50 (55%) in r²SCAN+rVV10, 0.35 (39%) in optB88-vdW and 0.16 (18%) in RPBE. On average rev-vdW-DF2 put the 7 from the gas 0.56 eV (77%) too low, the 5 splittings on the surface 0.29 eV (31%) too low and the 3 recombinations 0.28 eV (22%) too high. In rev-vdW-DF2, 29 differences between them of over 0.2 eV (0.87 on average) were 58% off, and 86% had the right sign. So rev-vdW-DF2 missed our pass mark (0.2 eV and 25%, with differences under 50% off and 85% right in sign). RPBE met it. Trends between faces are barely tested. No measured case had a halogen, a precursor or a large ligand, or was on Mo or a silicide.", "In all 26 whole reactions that were checked against tabulated enthalpies (of metal halides, carbonyls and RuO₄), all four methods put the way from the gaseous precursor to the film too far uphill, by a mean 1.6 to 1.9 eV a molecule (47% to 57% of the mean size). Their spread doesn't show this error, and how it's shared among the steps is unknown.", "A random 162 steps were searched again on PET-MAD alone, about three times as hard and from another seed. In rev-vdW-DF2 its top was over 0.1 eV lower (about 14% of a typical barrier) in 24, and that much higher in 11. Only 10 of the lower ones were converged saddles that lead to the products, and those were at most 0.5 eV lower.", "As a test of the program alone, VASP made r²SCAN+rVV10 single points on the same structures for 1099 steps of smaller fragments without spin. Its barriers differed from our DFT code's by a mean 0.004 eV (0.6% of their mean size), and by at most 0.03."], "outcome": "The top is a saddle that was converged on DFT's forces, with a negative curvature along its mode. DFT relaxations from its two sides gave the structures before and after it. Those could stop at 0.05 eV/Å, so either may be a shelf and no true minimum.", "top_above_the_reactants_eV": {"rev-vdW-DF2": 0.6, "r²SCAN+rVV10": 0.68, "optB88-vdW": 0.61, "RPBE": 0.51, "range": "0.17 eV, 28% of their mean size (0.08 eV without RPBE)"}, "reaction_energy_eV": {"rev-vdW-DF2": 0.65, "r²SCAN+rVV10": 0.74, "optB88-vdW": 0.66, "RPBE": 0.58, "range": "0.16 eV, 24% of their mean size (0.09 eV without RPBE)", "signs": "agree"}, "rates": {"about": "By transition-state theory, at kT/h over the highest in free energy of the top and the two sides, with no tunnelling, diffusion or count of equivalent paths. Where two fragments meet, a constant is per site, and is to be multiplied by both coverages. The adsorbate's atoms vibrate harmonically on a rigid slab, with imaginary modes and those under 50 cm⁻¹ raised to that, which understates the entropy of what is loosely bound.", "°C": [200, 300, 400], "forward": {"rev-vdW-DF2_zero_point_change_to_the_top_eV": -0.01, "rev-vdW-DF2_prefactor_over_the_top_at_300_°C_per_s": "9.8e+12", "log10_rate_constant_per_s": {"rev-vdW-DF2": [6.4, 7.7, 8.6], "r²SCAN+rVV10": [5.4, 6.9, 7.9], "optB88-vdW": [6.3, 7.6, 8.5], "RPBE": [7.1, 8.3, 9.1], "range": [1.7, 1.4, 1.2], "range_without_RPBE": [1.0, 0.8, 0.7]}}, "backward": "In every method its free energy only falls, so it's at the theory's ceiling of kT/h, about 1e13 per s."}, "in_rev-vdW-DF2": {"apart": {"Al(CH3CH(CH2)CH3)F*": "Al to 3 Al and 1 Ta; F to 1 Al", "Al(CH3CH(CH2)CH3)*": "Al to 3 Al and 1 Ta", "F*": "F to 2 Al"}, "along_the_path": {"before": {"eV_against_the_top_on_the_structures_mesh": -0.5, "parting_Al1–F15_Å": 1.87, "bonded": "Al to 4 Al and 1 Ta; F to 1 Al"}, "top": {"eV_against_the_top_on_the_structures_mesh": 0.0, "parting_Al1–F15_Å": 2.51, "bonded": "Al to 4 Al and 1 Ta; F to 2 Al"}, "after": {"eV_against_the_top_on_the_structures_mesh": -0.05, "parting_Al1–F15_Å": 2.84, "bonded": "Al to 4 Al and 1 Ta; F to 2 Al"}}, "at_the_top": {"bonds_to_the_slab_Å": {"Al1–Ta(s)": [2.59], "Al1–Al(s)": [2.87, 2.9, 2.97, 3.01], "F15–Al(s)": [1.85, 2.25]}, "own_bonds_Å": {"Al1–C2": 1.97, "C2–C5": 1.54, "C5–C7": 1.53, "C5–C11": 1.53}, "bader_charge_e": -0.57, "bader_charges_e": {"Al1": 1.1, "C2": -0.69, "C5": 0.09, "C7": 0.01, "C11": 0.03, "F15": -0.97}, "work_function_eV": {"clean": 4.01, "with_it": 3.91}, "d_band_centre_of_the_bonded_atoms_when_clean_eV": 0.47, "largest_move_of_a_slab_atom_Å": 0.14, "wavenumbers_cm-1": "95i 3 45 59 69 105 119 156 162 208 241 269 352 373 390 415 635 643 796 899 926 936 987 1043 1141 1150 1182 1306 1315 1345 1364 1383 1420 1438 1448 1450 2883 2898 2918 2930 2943 2955 2990 2996 3005", "structure_Å": "Al1 0.00 0.00 1.34; C2 -0.02 -0.13 3.31; H3 0.92 0.30 3.70; H4 -0.01 -1.20 3.59; C5 -1.22 0.57 3.99; H6 -1.18 1.64 3.74; C7 -2.55 0.01 3.47; H8 -3.41 0.50 3.95; H9 -2.66 0.16 2.37; H10 -2.63 -1.07 3.66; C11 -1.15 0.43 5.51; H12 -1.98 0.96 6.00; H13 -1.20 -0.63 5.81; H14 -0.21 0.85 5.90; F15 -0.30 2.49 1.52; Ta(s) -0.03 0.10 -1.24; Al(s) 1.35 -2.15 0.01; Al(s) -1.44 2.32 0.08; Al(s) -1.41 -2.14 0.00; Al(s) 1.36 2.27 0.01"}}, "notes": ["In rev-vdW-DF2, r²SCAN+rVV10, optB88-vdW, RPBE the top lies below the reactants or the products, so the barrier is only the rise to the higher of those."], "run_times": ["a search for a fragment's poses with the learned potential PET-MAD (99 atoms): 890 s on 16 vCPUs (AMD EPYC).", "a search for a step's saddles with the learned potential PET-MAD (99 atoms): 1,088 s on 16 vCPUs (Intel Xeon).", "rev-vdW-DF2 search for a saddle and its ends in our DFT code, with the learned potential PET-MAD choosing the steps, 2 runs (99 atoms): 404 to 610 s each on 16 vCPUs (AMD EPYC).", "rev-vdW-DF2 relaxation of a slab in our DFT code (84 atoms): 35 s on 16 vCPUs (AMD EPYC).", "rev-vdW-DF2 single point on a slab in our DFT code, with a search for lower electronic states, 3 runs (84 to 99 atoms): 17 to 868 s each on 16 vCPUs (AMD EPYC, Intel Xeon).", "r²SCAN+rVV10 single point on a slab in our DFT code, with a search for lower electronic states, 2 runs (84 to 99 atoms): 101 to 260 s each on 16 vCPUs (AMD EPYC, Intel Xeon).", "optB88-vdW single point on a slab in our DFT code, with a search for lower electronic states, 2 runs (84 to 99 atoms): 38 to 81 s each on 16 vCPUs (AMD EPYC).", "RPBE single point on a slab in our DFT code, with a search for lower electronic states, 2 runs (84 to 99 atoms): 43 to 78 s each on 16 vCPUs (AMD EPYC, Intel Xeon).", "searches for saddles and their ends with a learned potential, and not DFT (99 atoms): 45 s on one shared H100.", "rev-vdW-DF2 force constants of an adsorbate by finite differences in our DFT code, 3 runs (99 atoms): 546 to 1,736 s each on 16 vCPUs (AMD EPYC, Intel Xeon)."]}